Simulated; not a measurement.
{"formula": "LiF", "space_group": "Fm-3m", "property": "large polarons", "method": {"name": "r²SCAN, by Fröhlich's model and Feynman's solution of it, from the band masses, the Born charges and the vibrations at Γ", "program": "dft", "known_error": "In our tests on six simple semiconductors and halides, the electrons' coupling lay within 20% of the value that follows from measurements in five (listed by Devreese, arXiv:cond-mat/0004497) and was half of it in CuCl (whose measured phonon we took from memory), and holes, edges of d or f bands and compounds of Pb, Bi or Po weren't tested."}, "notes": ["Masses are in electron masses, at the polar phonons' energy from each band edge, and α is the Fröhlich coupling. The model leaves out short-range forces, which can trap a carrier whatever its α.", "The remaining notes are on the crystal's structure and ground state.", "The gap of a halide in r²SCAN is typically 25 to 35% too narrow, by our tests."], "caution": "Some of these results are doubtful; see the notes after them.", "structure": {"cell": {"a": 3.99}, "sites": [["Li", "4a", 0, 0, 0], ["F", "4b", 0.5, 0.5, 0.5]], "relaxed_in": "r²SCAN", "starting_structure": "a measured one from the Crystallography Open Database"}, "values": {"electron_frohlich_coupling": 4.68, "electron_polaron_binding_meV": 410, "electron_polaron_mass_m_e": 3.0, "hole_frohlich_coupling": 11.8, "hole_polaron_binding_meV": null, "hole_polaron_mass_m_e": null, "mean_longitudinal_polar_phonon_meV": 82}, "ground_state": {"method": "r²SCAN", "program": "dft", "energy_above_hull_meV_per_atom": 0, "magnetic_order": "none"}, "notes_on_the_results": {"notes": ["ε∞ is 1.99 and ε₀ is 8.51, and 1/ε∞ − 1/ε₀, as a mean over directions, is 0.384. The longitudinal polar modes that screen most lie at about 82 meV.", "Electrons, at Γ: the conductivity mass is 0.89, and α uses ⟨√m⟩² = 0.89. Summed over the polar modes, α is 4.68, and with a mean phonon of 82 meV the length √(ħ/2mω) is 7.2 Å. The polaron is bound by 410 meV, and its mass is 3.0.", "Holes, at Γ: the conductivity mass is 3.7, and α uses ⟨√m⟩² = 5.7, over 3 bands. Summed over the polar modes, α is 11.82, and with a mean phonon of 82 meV the length √(ħ/2mω) is 2.9 Å. The polaron is bound by 1450 meV, and its mass is 2200. With the band's anisotropy, the coupling is taken to add to the polaron's mass as α = 14.07 would in a round band. The bands' mixing, which is left out, would make the polaron heavier. By direction and band, the masses run from about 0.94 to 59 or more, so one mass stands for them only roughly. The polaron's binding and mass count as no value, since so strongly coupled a carrier may well trap itself and hop, which a large polaron's model doesn't describe.", "The remaining notes are on the crystal's structure and ground state.", "Learned potentials relaxed some other structures of this formula and put them higher, and DFT didn't calculate them, so one may still be lower."]}, "run_times": {"this_property": ["r²SCAN DFPT Γ-point phonons, permittivity and Born charges with their ground state (2 atoms, 8×8×8 k-mesh, further k-points of its own for the field's response): 7 s on 4 vCPUs (Intel Xeon).", "r²SCAN single point with band energies (2 atoms, 8×8×8 k-mesh, bands at 49 k-points): 4 s on 4 vCPUs (Intel Xeon).", "Together these used 44 vCPU-seconds."]}}